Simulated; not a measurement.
{"formula": "NaCeTeSe", "space_group": "R3m", "property": "effective masses", "method": {"name": "r²SCAN+rVV10 without spin–orbit coupling or phonons, as the bare bands' conductivity masses, averaged over each edge's carriers at 300 K", "program": "The DFT code and BoltzTraP2 26.3.1"}, "notes": ["A carrier's mass is the harmonic mean over directions.", "The distance to the next band is the least at one k-point, among the states within 0.1 eV of the edge.", "The masses are averaged over magnetic domains.", "Spin–orbit coupling on its heavy atoms can change the masses markedly.", "The moments are held in their order, which a real crystal may have lost at 300 K. Another order, even of nearly the same energy, can halve or double a heavy mass.", "Values are capped at 50 mₑ. A heavier mass is only rough, and the interpolation's noise can make it far too light.", "The remaining notes are on the crystal's structure and ground state.", "r²SCAN leaves the 4f electron of trivalent Ce at the Fermi level, which can make an insulator a metal. A partly filled 4f shell has several states in r²SCAN, and a calculation can end in one that is up to 0.1 eV per atom above the lowest.", "r²SCAN+rVV10 can choose the wrong magnetic order, or give one to a crystal that really has none."], "caution": "Some of these results are doubtful; see the notes after them.", "structure": {"cell": {"a": 4.432, "c": 21.392}, "sites": [["Na", "3a", 0, 0, 0], ["Ce", "3a", 0, 0, 0.4889], ["Te", "3a", 0, 0, 0.2441], ["Se", "3a", 0, 0, 0.7498]], "relaxed_in": "r²SCAN+rVV10", "starting_structure": "a calculated one from the Alexandria database"}, "values": {"electron_mass_mₑ": 18, "electron_masses_by_direction_mₑ": {"in the ab plane": 13, "along c": "over 50"}, "electron_density_of_states_mass_mₑ": 22, "effective_density_of_conduction_states_at_300_K_per_cm3": 2.5e+21, "distance_to_the_next_conduction_band_of_its_spin_eV": 0.0, "hole_mass_mₑ": "over 50", "hole_masses_by_direction_mₑ": {"in the ab plane": "over 50", "along c": "over 50"}, "hole_density_of_states_mass_mₑ": 28, "effective_density_of_valence_states_at_300_K_per_cm3": 3.8e+21, "distance_to_the_next_valence_band_of_its_spin_eV": 0.96}, "ground_state": {"method": "r²SCAN+rVV10", "program": "dft", "energy_above_hull_meV_per_atom": 11, "magnetic_order": "antiferromagnetic", "kind_of_order_is_decided_in_this_method": false}, "notes_on_the_results": {"notes": ["Electrons: 13.4 mₑ in the ab plane and 51 along c, with a harmonic mean of 17.7. Their density-of-states mass, with all bands and valleys, is 21.7 mₑ. At the edge's own wavevector, the next band of its spin lies 0.03 eV higher. Among the states within 0.1 eV of the edge, that vertical distance falls to zero.", "Holes: 72 mₑ in the ab plane and 1300 along c, with a harmonic mean of 110. Their density-of-states mass, with all bands and valleys, is 28.4 mₑ. At the edge's own wavevector, the next band of its spin lies 1.72 eV lower. Among the states within 0.1 eV of the edge, that vertical distance falls to about 0.96 eV.", "HSE06 puts a band edge in another valley, so the masses may differ from these.", "The gap of these bands, 0.97 eV, is well under HSE06's, 2.28, so their edges may be other states than the real ones, or have other shapes.", "The conduction band may be cerium's 4f, which r²SCAN misplaces.", "The magnetic cell is twice as large as the crystal's primitive cell. That folds the bands, so the next band can be the same one, brought from another wavevector.", "The remaining notes are on the crystal's structure and ground state.", "The magnetic order is undecided, since the lowest states are too close to rank with confidence.", "The gap depends on the order: in r²SCAN+rVV10 and on the same k-points, another state, with a net moment of 1.0 μB per formula unit, has a gap that is 0.06 eV narrower.", "Beside the open 4f shell of trivalent Ce, the gap in r²SCAN+rVV10 usually opens at the 4f levels, and one of this size was typically a third of HSE06's in our tests."], "on_the_method": {"known_error": "We have no test on magnets or on bands as narrow as its electrons' and holes', whose masses depend strongly on the functional, and whose real carriers often hop as small polarons."}}, "run_times": {"this_property": ["r²SCAN+rVV10 single point with band energies, 6 runs (8 atoms, 196 k-points, spin-polarised): from 31 s (bands at 1 k-point) to 3.7 min (bands at 264 k-points) on 16 vCPUs, summing to 15 min.", "BoltzTraP2, band interpolation and Boltzmann transport (8 atoms, 12 bands, 588 irreducible k-points): 9 s on 4 vCPUs (AMD EPYC).", "Together these used 4.0 vCPU-hours."]}}